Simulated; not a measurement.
{"formula": "MgSnTe2", "space_group": "P3m1", "property": "one free layer's structure and bands, and the energy to peel it off the crystal", "method": {"name": "r²SCAN+rVV10", "program": "dft", "known_error": "In our tests its exfoliation energies lay within the wide scatter of measurements for three crystals and 35% under the one measurement for a fourth, the gaps of 11 monolayers were on average a fifth narrower than tunnelling spectra give on a substrate (which itself narrows them), and the ionisation energies of three dichalcogenides were within 0.15 eV of the usual values on a substrate, so that with the narrow gaps their affinities came out 0.4 to 0.6 eV too large, while wide-gap BN's ionisation energy was 1.5 eV too small."}, "notes": ["A layer's two faces differ, and the crystal's layers all point one way, so the free layer's energy includes that of the field across it, which the crystal lacks.", "The layer is polar, so its ionisation energies and affinities are for its lower face and then its upper one, by the heights in its structure.", "The layer's values leave out spin–orbit coupling, which can narrow a gap by several tenths of an eV, and move its edges, where they have Te states.", "The layer was relaxed with about 14 Å of vacuum between its images, keeping its symmetry, and wasn't tested for distortions or unstable vibrations. Its cell is converged to about 0.3% by its stress, with any steps made between relaxations in fixed cells.", "The space group and the ground state are the bulk crystal's, as are the sizes of the errors in the later notes, though their warnings about the method hold for the layer too.", "The remaining notes are on the crystal's structure and ground state.", "The gap in r²SCAN+rVV10 is typically 20 to 30% too narrow, by our tests.", "With spin–orbit coupling a gap in r²SCAN+rVV10 is usually too narrow, so it needn't be nearer the real one than the gap without."], "caution": "Some of these results are doubtful; see the notes after them.", "values": {"exfoliation_energy_meV_per_Å2": 55.1, "exfoliation_energy_meV_per_atom": 242, "exfoliation_energy_without_relaxing_the_layer_meV_per_Å2": 67.1, "layer_band_gap_eV": 0.58, "layer_gap_is_direct": true, "layer_valence_top_at": "Γ", "layer_conduction_bottom_at": "Γ", "layer_ionisation_energy_eV": [4.09, 6.49], "layer_electron_affinity_eV": [3.51, 5.91], "layer_step_in_vacuum_level_eV": 2.4, "layer_magnetic_order": "none", "layer_thickness_between_outermost_nuclei_Å": 5.13, "layer_strain_when_freed_percent": -0.5, "layer_spacing_in_the_crystal_Å": 7.69, "shortest_contact_between_layers_Å": 3.49}, "structure": {"free_layer": {"layer_group_in_its_standard_setting": "p3m1", "cell": {"a": 4.477, "b": 4.477, "gamma": 120.0}, "columns": ["element", "x", "y", "height_Å"], "atoms": [["Mg", 0.0, 0.0, 1.986], ["Sn", 0.6667, 0.3333, -2.566], ["Te", 0.0, 0.0, -1.044], ["Te", 0.3333, 0.6667, 2.566]], "relaxed_in": "r²SCAN+rVV10"}, "bulk_crystal": {"cell": {"a": 4.5, "c": 7.692}, "sites": [["Mg", "1a", 0, 0, 0], ["Sn", "1b", "1/3", "2/3", 0.4368], ["Te", "1a", 0, 0, 0.6367], ["Te", "1c", "2/3", "1/3", 0.1336]], "relaxed_in": "r²SCAN+rVV10", "starting_structure": "a calculated one from the Alexandria database"}}, "ground_state": {"method": "r²SCAN+rVV10", "program": "dft", "energy_above_hull_meV_per_atom": 62, "magnetic_order": "none"}, "notes_on_the_results": {"notes": ["Where the edges lie is less sure than the gap, since other valleys may come close.", "The layer's gap in HSE06 isn't given, since that is set up only for a layer with a gap of its own whose two faces' vacuum levels differ by under 0.5 eV.", "In the DFT code's r²SCAN+rVV10, with no dipole correction, the layer's gap is 0.42 eV with spin–orbit coupling and 0.68 eV without. Without the dipole correction, the field of the layer's images can move both these results, so neither can be set against the 0.58 eV that it has with that correction.", "The gap with spin–orbit coupling isn't given as a value, since its run lacks a dipole correction.", "The free layer's field may be why its gap is narrower than the crystal's. Its two edges would then lie towards opposite faces, and light might be only weakly absorbed between them. Neither was calculated.", "The shortest contact between the crystal's layers is Sn–Te, which may be partly a chemical bond, unlike those in the van der Waals crystals of our tests.", "The longer bonds between the layers would make the crystal count as three-dimensional if all were about 0.1 Å shorter, so calling it layered says little about how firmly the layers hold."]}, "run_times": {"this_property": ["r²SCAN+rVV10 single point, 8 runs (4 atoms): from 5 s (100 k-points) to 20 s (49 k-points, cell with vacuum) on 4 vCPUs (Intel Xeon), summing to 88 s.", "r²SCAN+rVV10 relaxation in a fixed cell, 3 runs (4 atoms, 25 k-points, cell with vacuum): from 6 s (5 steps) to 28 s (7 steps) on 4 vCPUs (Intel Xeon), summing to 54 s.", "r²SCAN+rVV10 single point with band energies, 4 runs (4 atoms, 49 k-points, cell with vacuum): from 13 s (bands at 8 k-points) to 49 s (bands at 71 k-points) on 4 vCPUs (Intel Xeon), summing to 99 s.", "r²SCAN+rVV10+SOC single point with band energies (4 atoms, 36 k-points, bands at 8 k-points, cell with vacuum): 43 s on 4 vCPUs (Intel Xeon).", "r²SCAN+rVV10+SOC single point with band energies (4 atoms, 36 k-points, with a search for the band edges over many further k-points, cell with vacuum): 7 s on 16 vCPUs (Intel Xeon).", "Together these used 21 vCPU-minutes."]}}